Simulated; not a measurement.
{"formula": "MnScO3", "space_group": "P6_3cm", "property": "electronic permittivity and Born charges", "method": {"name": "HSE06 perturbation theory, with the ions held, on the structure from r²SCAN+U (U = 1.7 eV on Mn), in its magnetic order and averaged over that order's domains", "program": "dft", "known_error": "In our tests of HSE06 on 15 magnetic insulators, beside four in which it gave no value or didn't finish, the electronic permittivity was typically 6% from the measured one, and no crystal's mean error was much over 10%, except in two compounds of Eu, whose values were 20 and 51% too high."}, "notes": ["The indices and the reflectance, at normal incidence, hold well below the gap and above the vibrations, and the polarisability is by Clausius and Mossotti's relation. A single permittivity is a mean over directions, and the single index and the reflectance follow from the mean electronic permittivity. The principal indices are listed lowest first, and the birefringence is their spread.", "Tensors have x along a and y in the plane of a and b, and a Born tensor is that of the atom at its site's listed position, with a row for each direction of the field. An element's sites are numbered in the structure's order.", "The structure's stability wasn't tested in HSE06.", "The remaining notes are on the crystal's structure and ground state.", "In our tests on oxides, the gap in r²SCAN with a U missed measured ones by 0.5 eV on average, and was about as often too wide as too narrow.", "r²SCAN+U can choose the wrong magnetic order, or give one to a crystal that really has none."], "caution": "Some of these results are doubtful; see the notes after them.", "values": {"electronic_permittivity": 4.79, "refractive_index": 2.19, "principal_refractive_indices": [2.142, 2.142, 2.282], "birefringence": 0.14, "reflectance_below_the_gap": 0.139, "electronic_polarisability_Å3_per_formula_unit": 7.33, "electronic_permittivity_tensor": [[4.59, 0, 0], [0, 4.59, 0], [0, 0, 5.21]], "born_charges_e": [{"site": "Mn", "mean": 3.53, "tensor": [[3.14, 0, -0.39], [0, 3.25, 0], [-0.15, 0, 4.22]]}, {"site": "Sc1", "mean": 3.82, "tensor": [[3.72, 0, 0], [0, 3.72, 0], [0, 0, 4.03]]}, {"site": "Sc2", "mean": 3.81, "tensor": [[3.77, -0.13, 0], [0.13, 3.77, 0], [0, 0, 3.87]]}, {"site": "O1", "mean": -2.49, "tensor": [[-2.9, 0, 0], [0, -2.9, 0], [0, 0, -1.66]]}, {"site": "O2", "mean": -2.49, "tensor": [[-2.97, 0.03, 0], [-0.03, -2.97, 0], [0, 0, -1.51]]}, {"site": "O3", "mean": -2.44, "tensor": [[-2.04, 0, -0.28], [0, -2.06, 0], [-0.22, 0, -3.2]]}, {"site": "O4", "mean": -2.42, "tensor": [[-1.94, 0, -0.23], [0, -1.95, 0], [-0.21, 0, -3.37]]}]}, "structure": {"cell": {"a": 5.838, "c": 11.18}, "sites": [["Mn", "6c", 0.3331, 0, 0], ["Sc", "2a", 0, 0, 0.2247], ["Sc", "4b", "1/3", "2/3", 0.2703], ["O", "2a", 0, 0, 0.0319], ["O", "4b", "1/3", "2/3", 0.4736], ["O", "6c", 0.3017, 0, 0.832], ["O", "6c", 0.366, 0, 0.1671]], "relaxed_in": "r²SCAN+U (U = 1.7 eV on Mn)", "starting_structure": "a calculated one from the Materials Project"}, "ground_state": {"method": "r²SCAN+U", "program": "dft", "energy_above_hull_meV_per_atom": 0, "magnetic_order": "ferrimagnetic"}, "notes_on_the_results": {"notes": ["Where the gap without exact exchange is narrow or closed, as it is here, HSE06's electronic permittivity can be far off."]}, "run_times": {"this_property": ["HSE06 single point (30 atoms, 32 k-points, spin-polarised): 7.1 min on 16 vCPUs (AMD EPYC).", "HSE06 DFPT permittivity and Born charges with their ground state (30 atoms, 32 k-points, spin-polarised): 66 min on 32 vCPUs (AMD EPYC).", "Together these used 37 vCPU-hours."]}}